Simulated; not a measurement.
{"formula": "Ag2Au5Ge2", "space_group": "P-1", "property": "Bader charges", "method": {"name": "r²SCAN, with Bader's analysis of the density", "program": "our DFT code", "known_error": "In our tests on over 100 crystals, our DFT code's and VASP's mean charges of an element differed by 0.01 e in the median, and by about 0.3 e at most, in perchlorates, where our DFT code's match a calculation with all the electrons."}, "notes": ["Sites are numbered by element in the order of the structure's list, and are given only where an element's atoms differ by 0.05 e or more.", "A Bader charge is not an oxidation state: in a salt it's usually smaller, and in an alloy it also counts how the atoms share the space.", "Our own script averages the atoms' charges, and gives any maximum of the density on a bond between two like atoms of a non-metal or metalloid to those atoms.", "Electrons between the atoms, as in an electride, count as an atom's unless the density has a maximum there.", "The values leave out spin–orbit coupling."], "caution": "The crystal's structure or ground state is in some doubt; see the notes after the results.", "structure": {"cell": {"a": 4.733, "b": 5.277, "c": 7.455, "alpha": 72.2, "beta": 88.5, "gamma": 68.5}, "sites": [["Ag", "2i", 0.1395, 0.795, 0.6818], ["Au", "1a", 0, 0, 0], ["Au", "2i", 0.2232, 0.5707, 0.3745], ["Au", "2i", 0.3116, 0.3429, 0.0655], ["Ge", "2i", 0.3762, 0.1889, 0.7394]], "relaxed_in": "r²SCAN", "starting_structure": "a calculated one from the Alexandria database"}, "values": {"mean_charges_e": {"Ag": 0.22, "Au": -0.27, "Ge": 0.46}, "charges_of_unlike_sites_e": {"Au1": -0.15, "Au2": -0.33, "Au3": -0.27}, "mean_basin_volumes_Å3": {"Ag": 17.4, "Au": 19.5, "Ge": 15.8}}, "ground_state": {"method": "r²SCAN", "program": "our DFT code", "energy_above_hull_meV_per_atom": 122, "magnetic_order": "none"}, "notes_on_the_results": {"notes": ["The remaining notes are on the crystal's structure and ground state.", "Started from a learned potential's guess instead, DFT relaxes the crystal into another form, with space group P-1 and 18.39 Å³ per atom, which is 12 meV per atom lower, and which the energy above the hull doesn't count."]}, "run_times": {"this_property": ["Our DFT code, r²SCAN single point with Bader charges (9 atoms, 594 k-points): 21 s on 16 vCPUs (AMD EPYC)."]}}